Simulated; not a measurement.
{"formula": "Cs3K3CaBr8", "space_group": "R-3m", "property": "relaxed structure and formation energy", "method": {"name": "r²SCAN+rVV10", "program": "dft"}, "notes": ["A learned potential took the relaxation's first steps, and DFT finished it. No distortion of lower symmetry was looked for, except any that an order of spins or orbitals brings, so the crystal may be unstable against one.", "The hull is built from a list of measured and predicted phases of these elements, in the same method. Most of those were relaxed by a learned potential and then loosely by DFT, which in a few left the potential's cell as it was.", "A label such as Br1 counts that element's sites, in the structure's order.", "The formation energy is relative to bcc Cs, bcc K, fcc Ca and solid Br₂.", "Our list of phases has no other structure of this formula, so none was compared.", "The gap of a halide in r²SCAN+rVV10 is typically 25 to 35% too narrow, by our tests."], "structure": {"cell": {"a": 9.362, "c": 24.827}, "sites": [["Cs", "9d", 0.5, 0, 0.5], ["K", "9e", 0.5, 0, 0], ["Ca", "3a", 0, 0, 0], ["Br", "6c", 0, 0, 0.2599], ["Br", "18h", 0.1488, 0.8512, 0.0664]], "relaxed_in": "r²SCAN+rVV10", "before_relaxation": {"source": "a calculated one from the Alexandria database", "space_group": "R-3m", "cell": {"a": 9.648, "c": 25.035}, "sites": [["Cs", "9d", 0.5, 0, 0.5], ["K", "9e", 0.5, 0, 0], ["Ca", "3a", 0, 0, 0], ["Br", "6c", 0, 0, 0.2592], ["Br", "18h", 0.1465, 0.8535, 0.0662]]}}, "values": {"formation_energy_eV_per_atom": -2.055, "energy_above_hull_meV_per_atom": 38, "cohesive_energy_eV_per_atom": 3.33, "band_gap_eV": 4.93, "gap_is_direct": true, "least_direct_gap_eV": 4.93, "density_g_per_cm3": 3.16, "volume_Å3_per_atom": 41.87, "magnetic_order": "none", "dimensions_of_bonding": 3, "is_polar": false, "nearest_neighbours_Å": {"Ca–Br": 2.92, "K–Br": 3.26, "Cs–Br": 3.56}, "neighbours": {"Cs": "6 Br (2 at 3.56 and 4 at 3.58 Å) [CsBr₆ octahedron, angles 71 to 109°]", "K": "6 Br (2 at 3.26 and 4 at 3.30 Å) [KBr₆ octahedron, angles 76 to 104°]", "Ca": "6 Br at 2.92 Å [CaBr₆ octahedron]", "Br1": "3 K at 3.26 Å and 3 Cs at 3.56 Å", "Br2": "1 Ca at 2.92 Å, 2 K at 3.30 Å and 2 Cs at 3.58 Å"}, "lowest_mixture_of_other_formulas": [{"formula": "KBr", "space_group": "Fm-3m", "share_of_atoms": 0.4, "formation_energy_eV_per_atom": -1.979, "structure_is_from": "the Materials Project"}, {"formula": "CsCaBr3", "space_group": "Pm-3m", "share_of_atoms": 0.333, "formation_energy_eV_per_atom": -2.254, "structure_is_from": "the Materials Project"}, {"formula": "CsBr", "space_group": "Pm-3m", "share_of_atoms": 0.267, "formation_energy_eV_per_atom": -2.06, "structure_is_from": "the Materials Project"}], "energy_above_that_mixture_meV_per_atom": 38}, "notes_on_the_results": {"notes": ["No moments survive from a start with parallel spins.", "The band gap is direct, at Γ."], "on_the_method": {"known_error": "On compounds with a large volume per atom in our tests, it missed measured formation enthalpies by 0.06 eV per atom and volumes by 1.7% on average. Its competing phases and elements may have used any of our builds. Put on one zero, their energies agreed within 0.13 meV per atom in nine of ten, but about one magnetic run in fifty ended in another state."}}, "run_times": {"relaxation_and_ground_state": ["The learned potential PET-MAD, first guess at the structure, which DFT may not use (15 atoms): 12 s on 4 vCPUs (AMD EPYC).", "r²SCAN+rVV10 single point (15 atoms, 16 k-points, spin-polarised): 16 s on 4 vCPUs (Intel Xeon).", "r²SCAN+rVV10 relaxation, 2 runs (15 atoms): 10 s (16 k-points, 5 steps) and 14 s (4×4×4 k-mesh, 2 steps) on 16 vCPUs (Intel Xeon).", "r²SCAN+rVV10 single point with band energies (15 atoms, 16 k-points, bands at 26 k-points): 6 s on 16 vCPUs (Intel Xeon).", "r²SCAN+rVV10 single point with band energies (15 atoms, 16 k-points, bands at 9 k-points): 19 s on 4 vCPUs (Intel Xeon).", "Together these used 11 vCPU-minutes."]}}